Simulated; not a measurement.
{"formula": "CuFe2Se4", "space_group": "Fd-3m", "property": "band gap", "method": {"name": "HSE06, without phonons or spin–orbit coupling", "program": "dft", "known_error": "In our tests HSE06 left no gap in two magnets that are measured to have one of about 1 eV or more."}, "notes": ["The calculation keeps the crystal's symmetry, so it could miss a gap that needs orbitals or charges to order, or atoms to pair.", "The remaining notes are on the crystal's structure and ground state.", "Without a U, r²SCAN can turn an insulating sulfide or selenide with moments into a metal, as r²SCAN did GaV₄S₈ in our tests, though most such metals had no gap in HSE06 either.", "r²SCAN can give a metal moments that are too large, or that the real one lacks, and can choose the wrong order."], "caution": "The crystal's structure or ground state is in some doubt; see the notes after the results.", "values": {"band_gap_eV": 0.0}, "structure": {"origin_choice": 2, "cell": {"a": 10.311}, "sites": [["Cu", "8a", 0.125, 0.125, 0.125], ["Fe", "16d", 0.5, 0.5, 0.5], ["Se", "32e", 0.2574, 0.2574, 0.2574]], "relaxed_in": "r²SCAN", "starting_structure": "a calculated one from the Alexandria database"}, "ground_state": {"method": "r²SCAN", "program": "dft", "energy_above_hull_meV_per_atom": 70, "band_gap_eV": 0.0, "magnetic_order": "antiferromagnetic", "kind_of_order_is_decided_in_this_method": false}, "notes_on_the_results": {"notes": ["The remaining notes are on the crystal's structure and ground state.", "The magnetic order is undecided, since the lowest states are too close to rank with confidence.", "In its magnetic order, a distortion strains the crystal by up to 0.2%, which is averaged out in the structure that is given."]}, "run_times": {"this_property": ["HSE06 single point with band energies (14 atoms, 75 k-points, bands at 8 k-points, spin-polarised): 5.0 min on 16 vCPUs (Intel Xeon).", "HSE06 single point with band energies (14 atoms, 75 k-points, bands at 10 k-points, spin-polarised): 82 s on 32 vCPUs (AMD EPYC).", "PBEsol+U single point, 2 runs (14 atoms, 2×2×2 k-mesh, spin-polarised): 9 to 21 s each on 4 vCPUs.", "PBEsol+U search for the lowest filling of the orbitals (14 atoms, 2×2×2 k-mesh, spin-polarised, light settings): 11 min on 4 vCPUs (Intel Xeon).", "Together these used 2.9 vCPU-hours."]}}